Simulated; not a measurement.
{"formula": "Zn4Be3Si3O12S", "space_group": "P-43n", "property": "band gap", "method": {"name": "HSE06, without phonons or spin–orbit coupling, but for the values that name the coupling", "program": "dft"}, "structure": {"cell": {"a": 8.102}, "sites": [["Zn", "8e", 0.1657, 0.1657, 0.1657], ["Be", "6c", 0.25, 0.5, 0], ["Si", "6d", 0.25, 0, 0.5], ["O", "24i", 0.0941, 0.3622, 0.6378], ["S", "2a", 0, 0, 0]], "relaxed_in": "r²SCAN", "starting_structure": "a calculated one from the Materials Project"}, "values": {"band_gap_eV": 5.85, "gap_type": "indirect", "valence_top_at": "M", "conduction_bottom_at": "Γ", "least_direct_gap_eV": 5.91, "least_direct_gap_at": "Γ", "band_gap_with_spin_orbit_eV": 5.84}, "ground_state": {"method": "r²SCAN", "program": "dft", "energy_above_hull_meV_per_atom": 0, "band_gap_eV": 4.72, "magnetic_order": "none"}, "notes_on_the_results": {"notes": ["The gap with spin–orbit coupling is HSE06's, less the 0.01 eV that the coupling takes from the gap in r²SCAN on this structure."], "on_the_method": {"known_error": "In our tests on crystals other than halides to which it gave 4 to 6 eV, HSE06 missed 14 measured band gaps by 0.4 eV on average, nearly always too narrow, and 28 edges of absorption by as much, either way."}}, "run_times": {"this_property": ["HSE06 single point with band energies (46 atoms, 3×3×3 k-mesh, bands at 4 k-points): 1.7 min on 16 vCPUs (AMD EPYC).", "r²SCAN+SOC single point with band energies (46 atoms, 3×3×3 k-mesh, with a search for the band edges over many further k-points): 2.4 min on 16 vCPUs (AMD EPYC).", "Together these used 65 vCPU-minutes.", "Of these, the runs added for a study of the band edges with spin–orbit coupling (methods run: r²SCAN+SOC) used 38 vCPU-minutes.", "A calculation may also rest on runs that weren't added for it."]}}